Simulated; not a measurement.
{"formula": "BaNiO3", "space_group": "P6_3/mmc", "property": "phonon-limited carrier mobility", "of": {"carriers": "electrons"}, "method": {"name": "An attempt at the iterated Boltzmann equation with all phonons and electron–phonon matrix elements in PBEsol at the structure given, dipoles and quadrupoles included, on bands that our own script fitted to HSE06's, with spin–orbit coupling in the bands but not in the permittivities", "program": "ABINIT 10.8.3, and our DFT code for HSE06's bands", "known_error": "In our tests it found imaginary phonons in several crystals that exist at 300 K, among them halides of silver and thallium, and cubic perovskites."}, "notes": ["The remaining notes are on the crystal's structure and ground state.", "In a compound of low-spin Fe, Co or Ni without moments, the gap in r²SCAN+U can be too wide as well as too narrow."], "caution": "Some of these results are doubtful; see the notes after them.", "values": {"drift_mobility_300K_cm2_per_V_s": null}, "structure": {"cell": {"a": 5.65, "c": 4.779}, "sites": [["Ba", "2c", "1/3", "2/3", 0.25], ["Ni", "2a", 0, 0, 0], ["O", "6h", 0.8531, 0.7062, 0.25]], "relaxed_in": "r²SCAN+U (U = 2.4 eV on Ni)", "starting_structure": "a measured one from the Crystallography Open Database"}, "ground_state": {"method": "r²SCAN+U", "program": "our DFT code", "energy_above_hull_meV_per_atom": 0, "magnetic_order": "none"}, "notes_on_the_results": {"notes": ["No value is given, since the crystal has imaginary phonons in PBEsol at this structure, which wasn't relaxed in PBEsol. The crystal may distort, or be held by its atoms' own motion, or PBEsol may be wrong at this structure.", "The run's numbers follow all the same, and may be far off. Its mobility at 300 K came out at 2.2 cm²/(V s) as a mean over directions, with 1.7 in the basal plane and 3.1 along c. The imaginary phonons, which reach about 5.2i meV, are left out of the scattering. Real phonons near zero energy scatter too strongly, since nothing here stiffens them as the atoms' own motion would at 300 K.", "Of the electrons, 25% lie in one valley at Γ and 74% in six valleys near k = (0.5, 0, 0.37) in the cell's reciprocal vectors (21 meV further from the gap). HSE06 can misplace one valley against another by 0.1 eV, which could change the mobility severalfold. The valleys' places and number are PBEsol's.", "Averaged over the electrons at 300 K, their conductivity mass is 1.88 mₑ as a mean over directions and their density-of-states mass, for all the valleys together, 4.64 mₑ. The mobility and that conductivity mass imply that they lose their momentum every 2.3 fs.", "With PBEsol's gap widened by 2.24 eV, as much as HSE06 widens it, and without spin–orbit coupling, the electronic permittivity is 4.7 as a mean over directions. The highest phonon has 78 meV.", "With a third as many wavevectors for the carriers, the mobility is 10% higher, so a finer mesh would probably lower it further.", "The electrons are scattered so strongly that they may be trapped as polarons and hop. Their mobility would then be far lower than this."]}, "run_times": {"this_property": ["ABINIT, PBEsol search for band valleys with its ground state (10 atoms, bands with spin–orbit coupling): 88 min on 32 vCPUs (Intel Xeon).", "ABINIT, PBEsol DFPT electron–phonon coupling with its ground state and iterative Boltzmann mobilities, completed despite an imaginary phonon (10 atoms, 36-point q-mesh, k-meshes up to 12×12×24 near the band edge, bands with spin–orbit coupling): 4.6 h on 60 vCPUs (Intel Xeon)."]}}